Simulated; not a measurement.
{"formula": "Ba3AsN", "space_group": "P6_3/mmc", "property": "band gap under pressure", "method": {"name": "r²SCAN+rVV10, from cells of slightly less and more volume with the shape and atoms relaxed, at 0 K", "program": "dft", "known_error": "In our tests of r²SCAN on nine mostly stiff crystals without moments, the gap's dE/d ln V was on average 1.0 eV from the measured one and its dE/dP 7 meV per GPa, though a soft crystal's error per GPa can be many times that."}, "caution": "Some of these results are doubtful; see the notes after them.", "values": {"gap_slope_with_pressure_meV_per_GPa": -51.1, "gap_slope_with_log_volume_eV": 1.78, "least_direct_gap_slope_with_log_volume_eV": 1.78, "hydrostatic_bulk_modulus_GPa": 34.9}, "structure": {"cell": {"a": 7.27, "c": 6.51}, "sites": [["Ba", "6h", 0.8351, 0.6702, 0.25], ["As", "2c", "1/3", "2/3", 0.25], ["N", "2a", 0, 0, 0]], "relaxed_in": "r²SCAN+rVV10", "starting_structure": "a calculated one from the Open Quantum Materials Database"}, "ground_state": {"method": "r²SCAN+rVV10", "program": "dft", "energy_above_hull_meV_per_atom": 0, "band_gap_eV": 1.06, "magnetic_order": "none"}, "notes_on_the_results": {"notes": ["With 2% less and more volume (steps of 0.02 in ln V), and the shape and atoms relaxed, the pressure changes by +0.73 and −0.67 GPa, which is a bulk modulus of 34.9 GPa. Each 1% of volume changes a by 0.34% and c by 0.32%.", "The r²SCAN+rVV10 gap changes by −36 meV when squeezed and by +35 meV when stretched, so dE/d ln V is 1.78 eV and dE/dP is −51.1 meV per GPa.", "The gap stays direct, so the least direct gap has nearly the same slope.", "In this method a strain lowers the structure's energy, so it is mechanically unstable, and these results are for it with its symmetry kept.", "The remaining notes are on the crystal's structure and ground state.", "At its size, the gap in r²SCAN+rVV10 is typically 20 to 40% too narrow, by our tests, and can be under half the real one."]}, "run_times": {"this_property": ["r²SCAN+rVV10 relaxation in a fixed cell, 5 runs (10 atoms, 150 k-points): from 7 s (2 steps) to 11 s (3 steps) on 16 vCPUs (AMD EPYC), summing to 43 s.", "r²SCAN+rVV10 single point with band energies, 3 runs (10 atoms, 4×4×4 k-mesh, bands at 28 k-points): 10 to 14 s each on 4 vCPUs (AMD EPYC), summing to 35 s.", "Together these used 14 vCPU-minutes."]}}